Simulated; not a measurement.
{"formula": "Ra3USe7", "space_group": "Imm2", "property": "relaxed structure and formation energy", "method": {"name": "r²SCAN+rVV10", "program": "dft", "known_error": "On compounds of Pa to Cm in our tests, with or without rVV10, it missed over 50 measured formation enthalpies by 0.07 to 0.08 eV per atom and 147 volumes by 2.2% on average."}, "notes": ["DFT took every step of the relaxation. No distortion of lower symmetry was looked for, except any that an order of spins or orbitals brings, so the crystal may be unstable against one.", "The values with spin–orbit coupling rest on a further run, with no atom moved and the spins started along c. All the others leave it out. With Pa to Cm we haven't tested the coupling's effect on the formation energy against measurement, and it can differ much between functionals and between programs.", "The hull is built from a list of measured and predicted phases of these elements, in the same method. Most of those were relaxed by a learned potential and then loosely by DFT, which in a few left the potential's cell as it was.", "In our tests the cohesive energies of Th to Cm missed by up to 1 eV per atom.", "A label such as Ra1 counts that element's sites, in the structure's order.", "The formation energy is relative to bcc Ra, α-U and trigonal Se.", "Our list of phases has no other structure of this formula, so none was compared.", "Nearly all the compounds of Ra from which the hull is built are copies of like elements' compounds, so a missing competing phase is likelier than usual.", "A partly filled 5f shell has several states in r²SCAN, and a calculation can end in one that is up to 0.1 eV per atom above the lowest, with another gap and another ranking of the magnetic orders.", "The moments on uranium are the spins alone, without the orbital moment, which opposes the spin and is usually as large or larger. The real moments on uranium, and their order, may be quite different, or they may vanish.", "Radium and uranium have no stable isotopes, so this crystal is radioactive.", "Its gap is called direct or indirect in the zone of the magnetic cell, which is twice as large as the crystal's primitive cell and folds its bands. r²SCAN puts the filled 5f levels of uranium too high and the empty ones too low, so the real gap may be much wider than r²SCAN's.", "r²SCAN+rVV10 can choose the wrong magnetic order, or give one to a crystal that really has none."], "caution": "Some of these results are doubtful; see the notes after them.", "values": {"formation_energy_eV_per_atom": -1.698, "energy_above_hull_meV_per_atom": 18, "cohesive_energy_eV_per_atom": 4.42, "band_gap_eV": 0.53, "gap_is_direct": false, "least_direct_gap_eV": 0.76, "density_g_per_cm3": 6.82, "volume_Å3_per_atom": 32.51, "magnetic_order": "antiferromagnetic", "kind_of_order_is_decided_in_this_method": true, "net_moment_μB_per_formula_unit": 0.0, "formation_energy_with_spin_orbit_eV_per_atom": -1.699, "band_gap_with_spin_orbit_eV": 0.48, "dimensions_of_bonding": 3, "is_polar": true, "nearest_neighbours_Å": {"Se–Se": 2.38, "U–Se": 2.89, "Ra–Se": 3.32}, "neighbours": {"Ra1": "9 Se at 3.39 to 3.48 Å", "Ra2": "9 Se at 3.32 to 3.95 Å", "U": "8 Se at 2.89 to 3.05 Å", "Se1": "2 U at 2.98 Å (160° apart) and 3 Ra (2 at 3.32 and 1 at 3.47 Å)", "Se2": "1 Se at 2.39 Å, 1 U at 2.94 Å and 3 Ra (2 at 3.43 and 1 at 3.44 Å)", "Se3": "1 U at 2.89 Å and 4 Ra (2 at 3.32, 1 at 3.33 and 1 at 3.48 Å)", "Se4": "1 Se at 2.38 Å, 1 U at 3.05 Å and 5 Ra (2 at 3.39, 1 at 3.68 and 2 at 3.95 Å)"}, "lowest_mixture_of_other_formulas": [{"formula": "Ra2USe6", "space_group": "P4_2/nmc", "share_of_atoms": 0.545, "formation_energy_eV_per_atom": -1.587, "structure_is_by_analogy": true}, {"formula": "Ra4USe6", "space_group": "R-3c", "share_of_atoms": 0.333, "formation_energy_eV_per_atom": -2.107, "structure_is_by_analogy": true}, {"formula": "RaSe3", "space_group": "P-42_1m", "share_of_atoms": 0.121, "formation_energy_eV_per_atom": -1.217, "structure_is_by_analogy": true}], "energy_above_that_mixture_meV_per_atom": 18}, "structure": {"cell": {"a": 5.875, "b": 12.625, "c": 9.644}, "sites": [["Ra", "2a", 0, 0, 0], ["Ra", "4d", 0, 0.2577, 0.2942], ["U", "2b", 0, 0.5, 0.9139], ["Se", "2a", 0, 0, 0.3599], ["Se", "4c", 0.2969, 0, 0.6928], ["Se", "4d", 0, 0.2728, 0.9491], ["Se", "4d", 0, 0.4056, 0.6232]], "relaxed_in": "r²SCAN+rVV10", "before_relaxation": {"source": "a guess, made by putting other elements into another crystal's structure, with its cell estimated from like compounds, by learned potentials and a fit to DFT's volumes", "space_group": "Imm2", "cell": {"a": 5.659, "b": 12.819, "c": 10.121}, "sites": [["Ra", "2a", 0, 0, 0], ["Ra", "4d", 0, 0.2582, 0.2862], ["U", "2b", 0, 0.5, 0.9131], ["Se", "2a", 0, 0, 0.3537], ["Se", "4c", 0.2918, 0, 0.6978], ["Se", "4d", 0, 0.272, 0.9473], ["Se", "4d", 0, 0.4042, 0.6202]]}}, "notes_on_the_results": {"notes": ["Through its 9 Se, Ra1 shares faces with 6 Ra and 2 U, edges with 2 Ra, and corners with 4 Ra and 4 U. Through its 9 Se, Ra2 shares faces with 3 Ra and 3 U, edges with 7 Ra, and corners with 3 Ra and 1 U. Through its 8 Se, U shares faces with 8 Ra, and corners with 6 Ra and 2 U.", "The relaxed crystal is itself among the listed phases, one built by analogy with a form of Ba₃ThSe₇.", "Spin–orbit coupling changes the gap by at most a third, and on average narrows the direct gaps by under a third of the least one, so the bands are taken not to be inverted by it. Its band edges weren't searched for again with spin–orbit coupling, so its gap with that may be too wide."]}, "run_times": {"relaxation_and_ground_state": ["r²SCAN+rVV10 single point, 5 runs (11 atoms): from 58 s (45 k-points, light settings) to 4.5 min (32 k-points, spin-polarised) on 4 vCPUs (Intel Xeon), summing to 15 min.", "r²SCAN+rVV10 single point, 6 runs (spin-polarised): from 51 s (22 atoms, 24 k-points, light settings) to 11 min (22 atoms, 80 k-points) on 16 vCPUs (Intel Xeon), summing to 23 min.", "r²SCAN+rVV10 relaxation, 2 runs (spin-polarised): 5.4 min (22 atoms, 30 k-points, 7 steps) and 9.8 min (11 atoms, 45 k-points, 10 steps) on 16 vCPUs.", "r²SCAN+rVV10 single point with band energies, 3 runs (22 atoms, spin-polarised): from 2.3 min (25 k-points, bands at 9 k-points) to 17 min (80 k-points, bands at 74 k-points) on 16 vCPUs, summing to 23 min.", "r²SCAN+rVV10+SOC single point with band energies, with its SCF unconverged (22 atoms, 25 k-points, bands at 9 k-points): 1.7 h on 16 vCPUs (Intel Xeon).", "r²SCAN+rVV10+SOC single point with band energies (22 atoms, 25 k-points, bands at 9 k-points): 54 min on 32 vCPUs (Intel Xeon).", "Together these used 74 vCPU-hours."]}}